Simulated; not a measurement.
{"material": "Ca₃Au on Ga₂AsP(001)", "family": "metallic compounds on III–V and II–VI semiconductors", "design": {"semiconductor": "Ga2AsP", "face": "(001)", "contact": "Ca3Au"}, "name": "Ca₃Au on Ga₂AsP(001)", "semiconductor": "Ga2AsP", "semiconductor_face": "(001)", "contact": "Ca3Au", "contact_structure": "relaxed from COD 1510066", "contact_space_group": "Pnma", "spin": "none, so any magnetic order is left out", "terminating_element": null, "segregated_element": null, "method": "Periodic cells of alternating semiconductor and contact, each with two interfaces and its own orientation of the contact, which takes the strain. The learned potential PET-MAD chose each cell's endings and arrangement. Our DFT code then relaxed all but the semiconductor's middle in r²SCAN (PAW, 480 eV). A barrier joins r²SCAN's Fermi level to the bulk's HSE06 band edges through the electrostatic potential in that middle, with spin–orbit coupling in the valence edge. It and the interface energy are means of the cell's two interfaces. The interface energy is against the bulk semiconductor and the strained contact, whose strain energy is the learned potential's, at the chemical potentials given, which are in the middle of any range that is left free, and against the pure element for any added atoms. That with no reservoir has each cell at the potentials that favour it least, of those that the two crystals allow with the difference between the two mixed elements held as given. A relaxation has settled once its forces are under 0.12 eV/Å and the next step promises under 0.03 eV, or once they are under 0.35 eV/Å and two steps have gained under 0.03 eV.", "check_against_measurements": {"summary": "This method failed its comparison with measurements on such contacts. Against 47 published barriers of cleanly laid contacts on III–V crystals, nearly all pure metals and two on an antimony-covered face, it was 0.30 eV off (root mean square), and 0.19 eV too low on average. The difference between two contacts on one crystal was 0.22 eV off, which is worse than the 0.17 eV of predicting none, though the difference between two semiconductors under one metal did beat that. These compounds, the ordered alloys and interface energies are unchecked. So these values are this method's, and aren't known to be a real contact's.", "properties": {}}, "notes": ["arsenic's chemical potential is against its layers as r²SCAN relaxed them, which lie much further apart than in grey arsenic", "every interface is clean and at 0 K; the search lets the outer 3 to 4 Å of each crystal mix, which for a reactive metal can take up most or all of the contact, as that may be only 11 Å thick", "the search is short and can miss the lowest arrangement, and the barriers have no image lowering or band bending", "the k-mesh is shifted to leave out the zone's centre, so states at a band's very edge aren't sampled; a negative barrier means that the Fermi level lies in the band, and its size is rough", "VASP supplied the band edges' small steps from the k-mesh to the true extrema, and the spin–orbit shift", "the two mixed elements' chemical potentials differ as the energies of formation of GaAs and GaP do, or as nearly as the contact allows", "Ga₂AsP is an ordered crystal, which stands for the alloy with equal parts"], "caution": "Some of these results are doubtful; see the notes after them.", "electron_barrier_eV": 0.91, "hole_barrier_eV": 0.9, "hse06_band_gap_eV": 1.81, "interface_energy_J_per_m2": -1.49, "interface_energy_with_no_reservoir_J_per_m2": -1.1, "values_are": "means over the cells", "cells_without_a_result": 0, "barrier_standard_error_eV": 0.14, "barrier_standard_error_is": "from the 0.14 eV by which such a contact's cells usually scatter", "chemical_potentials_against_the_elements_eV": {"Ga": -0.44, "As": -0.44, "P": -0.59, "Ca": -0.33, "Au": -1.0}, "cells": [{"contact_face": "(011)", "contact_strains_percent": [1.1, -2.1], "area_angstrom2": 92.7, "formula": "As34Au12Ca36Ga54P30", "electron_barrier_eV": 0.91, "hole_barrier_eV": 0.9, "interface_energy_J_per_m2": -1.49, "rough_electron_barriers_at_the_semiconductors_upper_and_lower_faces_from_the_field_in_its_middle_eV": [0.84, 0.98], "k_mesh": [4, 2, 1], "largest_force_eV_per_angstrom": 0.088, "relaxation_settled": true, "thickest_mixed_layer_angstrom": 5.0, "contact_atoms": 48, "contact_atoms_over_3.6_angstrom_from_the_semiconductors": 18, "structure_from_the_learned_potential": {"lattice_angstrom": [[7.861, 0.0, 0.0], [0.0, 11.792, 0.0], [-1.253, -3.189, 42.671]], "species": ["Au", "As", "Au", "Ca", "P", "Ca", "P", "P", "Ca", "Ca", "Ca", "Ca", "Ca", "P", "P", "P", "As", "Ga", "Ca", "Ga", "Ga", "Ga", "Ga", "Ga", "As", "As", "As", "As", "As", "As", "Ga", "Ga", "Ga", "Ga", "Ga", "Ga", "P", "P", "P", "P", "P", "P", "Ga", "Ga", "Ga", "Ga", "Ga", "Ga", "As", "As", "As", "As", "As", "As", "Ga", "Ga", "Ga", "Ga", "Ga", "Ga", "P", "P", "P", "P", "P", "P", "Ga", "Ga", "Ga", "Ga", "Ga", "Ga", "As", "As", "As", "As", "As", "As", "Ga", "Ga", "Ga", "Ga", "Ga", "Ga", "P", "P", "P", "P", "P", "P", "Ga", "Ga", "Ga", "Ga", "Ga", "Ga", "As", "As", "As", "As", "As", "As", "Ga", "Ga", "Ga", "Ga", "Ga", "Ga", "P", "P", "P", "P", "P", "P", "Ga", "Ga", "Ga", "Ga", "Ga", "Ga", "As", "As", "As", "As", "As", "As", "Ca", "Ca", "Ca", "Ca", "Ca", "Ca", "As", "As", "Au", "Ca", "Ca", "Au", "Au", "Au", "Ca", "Ca", "Ca", "Ca", "Ca", "Ca", "Ca", "Ca", "Au", "Au", "Ca", "Ca", "Ca", "Ca", "Au", "Au", "Ca", "Ca", "Ca", "Ca", "Ca", "Ca", "Ca", "Ca", "Au", "Au"], "cartesian_positions_angstrom": [[3.756, 7.331, -17.745], [6.104, 6.789, -16.574], [0.932, 10.657, -16.225], [6.109, 0.587, -15.686], [1.764, 3.846, -15.594], [3.98, 5.728, -14.754], [2.023, 7.924, -14.527], [5.893, 3.518, -14.545], [7.797, 5.725, -14.098], [4.036, 9.711, -13.645], [7.792, 9.669, -13.552], [0.192, 2.219, -13.411], [3.675, 2.21, -13.51], [5.926, 0.034, -12.738], [1.994, 11.753, -12.7], [5.862, 7.497, -12.594], [1.999, 7.267, -12.307], [2.716, 4.692, -11.963], [5.553, 4.45, -11.52], [0.035, 0.008, -11.209], [0.495, 4.058, -11.184], [3.968, 0.056, -11.182], [7.673, 7.709, -11.041], [4.116, 7.765, -10.994], [4.01, 2.158, -9.976], [-0.003, 9.808, -9.786], [0.068, 2.014, -9.816], [3.965, 9.853, -9.773], [3.795, 5.792, -9.669], [7.792, 5.817, -9.572], [2.09, 1.977, -8.42], [5.879, 1.949, -8.401], [1.982, 9.84, -8.332], [5.904, 9.847, -8.299], [5.781, 5.849, -8.189], [1.916, 5.905, -8.163], [5.903, 0.015, -6.985], [5.884, 3.863, -6.943], [5.883, 7.873, -6.958], [1.984, 11.816, -7.009], [1.97, 3.886, -6.956], [1.96, 7.906, -6.938], [0.0, 0.0, -5.61], [0.0, 3.931, -5.61], [0.0, 7.862, -5.61], [3.93, 11.792, -5.61], [3.93, 3.931, -5.61], [3.93, 7.862, -5.61], [0.0, 1.965, -4.171], [0.0, 5.896, -4.171], [0.0, 9.827, -4.171], [3.93, 1.965, -4.171], [3.93, 5.896, -4.171], [3.93, 9.827, -4.171], [5.896, 1.965, -2.731], [5.896, 5.896, -2.731], [5.896, 9.827, -2.731], [1.965, 1.965, -2.731], [1.965, 5.896, -2.731], [1.965, 9.827, -2.731], [5.896, 0.0, -1.39], [5.896, 3.931, -1.39], [5.896, 7.862, -1.39], [1.965, 11.792, -1.39], [1.965, 3.931, -1.39], [1.965, 7.862, -1.39], [0.0, 0.0, -0.048], [0.0, 3.931, -0.048], [0.0, 7.862, -0.048], [3.93, 11.792, -0.048], [3.93, 3.931, -0.048], [3.93, 7.862, -0.048], [0.0, 1.965, 1.39], [0.0, 5.896, 1.39], [0.0, 9.827, 1.39], [3.93, 1.965, 1.39], [3.93, 5.896, 1.39], [3.93, 9.827, 1.39], [5.896, 1.965, 2.83], [5.896, 5.896, 2.83], [5.896, 9.827, 2.83], [1.965, 1.965, 2.83], [1.965, 5.896, 2.83], [1.965, 9.827, 2.83], [5.896, 0.0, 4.172], [5.896, 3.931, 4.172], [5.896, 7.862, 4.172], [1.965, 11.792, 4.172], [1.965, 3.931, 4.172], [1.965, 7.862, 4.172], [0.0, 0.0, 5.513], [0.0, 3.931, 5.513], [0.0, 7.862, 5.513], [3.93, 11.792, 5.513], [3.93, 3.931, 5.513], [3.93, 7.862, 5.513], [-0.01, 1.96, 6.935], [-0.004, 5.884, 6.95], [0.002, 9.842, 6.946], [3.936, 1.961, 6.967], [3.928, 5.882, 6.97], [3.925, 9.842, 6.973], [1.942, 1.956, 8.361], [5.912, 9.884, 8.382], [5.905, 5.844, 8.393], [1.949, 5.882, 8.392], [1.944, 9.852, 8.4], [5.915, 1.953, 8.394], [5.934, 7.875, 9.642], [1.932, 7.865, 9.71], [1.917, 3.89, 9.731], [1.928, 0.038, 9.764], [5.927, 3.869, 9.778], [5.919, 0.037, 9.806], [3.981, 7.902, 10.912], [3.885, 3.866, 11.012], [7.808, 7.86, 11.058], [3.894, 0.053, 11.077], [0.033, 3.92, 11.177], [0.021, 0.027, 11.198], [3.965, 5.899, 12.378], [3.917, 9.835, 12.509], [7.824, 5.919, 12.675], [-0.014, 9.78, 12.691], [3.867, 1.963, 12.748], [0.026, 2.024, 12.982], [2.048, 7.805, 13.259], [5.795, 4.01, 13.494], [5.842, 11.674, 13.65], [5.733, 7.886, 13.755], [1.97, 11.722, 13.845], [2.133, 4.272, 13.932], [2.743, 6.715, 15.832], [5.95, 9.91, 15.988], [4.811, 4.502, 16.385], [0.738, 8.788, 16.511], [7.381, 2.487, 16.339], [3.506, 10.615, 16.531], [7.11, 5.98, 17.353], [1.19, 0.122, 17.308], [3.594, 1.824, 17.044], [4.743, 7.802, 17.535], [6.334, 11.204, 18.443], [2.003, 5.135, 18.067], [2.494, 10.219, 19.474], [5.808, 4.159, 19.283], [7.438, 7.548, 20.093], [0.945, 1.836, 19.933], [3.164, 3.833, 20.551], [5.132, 9.506, 20.694], [3.54, 6.962, 21.159], [4.548, 1.156, 21.093], [0.905, 4.671, 22.317], [7.439, 10.817, 22.082], [7.052, 2.062, 22.507], [1.21, 8.297, 22.568], [3.538, 10.165, 23.259], [4.843, 4.058, 23.146], [6.348, 7.6, 23.769], [1.608, 1.48, 24.274], [2.346, 7.012, 25.039], [5.794, 0.918, 25.452], [7.515, 4.444, 25.669], [0.619, 10.06, 25.573], [3.144, 11.394, 26.04], [4.898, 6.287, 26.255]]}, "structure_relaxed_in_r2scan": {"lattice_angstrom": [[7.861, 0.0, 0.0], [0.0, 11.792, 0.0], [-1.205, -3.139, 42.666]], "species": ["Au", "As", "Au", "Ca", "P", "Ca", "P", "P", "Ca", "Ca", "Ca", "Ca", "Ca", "P", "P", "P", "As", "Ga", "Ca", "Ga", "Ga", "Ga", "Ga", "Ga", "As", "As", "As", "As", "As", "As", "Ga", "Ga", "Ga", "Ga", "Ga", "Ga", "P", "P", "P", "P", "P", "P", "Ga", "Ga", "Ga", "Ga", "Ga", "Ga", "As", "As", "As", "As", "As", "As", "Ga", "Ga", "Ga", "Ga", "Ga", "Ga", "P", "P", "P", "P", "P", "P", "Ga", "Ga", "Ga", "Ga", "Ga", "Ga", "As", "As", "As", "As", "As", "As", "Ga", "Ga", "Ga", "Ga", "Ga", "Ga", "P", "P", "P", "P", "P", "P", "Ga", "Ga", "Ga", "Ga", "Ga", "Ga", "As", "As", "As", "As", "As", "As", "Ga", "Ga", "Ga", "Ga", "Ga", "Ga", "P", "P", "P", "P", "P", "P", "Ga", "Ga", "Ga", "Ga", "Ga", "Ga", "As", "As", "As", "As", "As", "As", "Ca", "Ca", "Ca", "Ca", "Ca", "Ca", "As", "As", "Au", "Ca", "Ca", "Au", "Au", "Au", "Ca", "Ca", "Ca", "Ca", "Ca", "Ca", "Ca", "Ca", "Au", "Au", "Ca", "Ca", "Ca", "Ca", "Au", "Au", "Ca", "Ca", "Ca", "Ca", "Ca", "Ca", "Ca", "Ca", "Au", "Au"], "cartesian_positions_angstrom": [[3.72, 7.248, -17.698], [6.077, 6.782, -16.544], [0.831, 10.629, -16.27], [6.059, 0.559, -15.703], [1.734, 3.844, -15.568], [3.946, 5.702, -14.749], [2.022, 7.923, -14.52], [5.856, 3.506, -14.583], [7.79, 5.703, -14.101], [4.054, 9.691, -13.646], [7.815, 9.656, -13.543], [0.132, 2.224, -13.422], [3.649, 2.264, -13.484], [5.931, 0.015, -12.711], [2.002, 11.766, -12.689], [5.86, 7.499, -12.574], [1.997, 7.252, -12.295], [2.756, 4.695, -11.864], [5.582, 4.498, -11.563], [0.046, 0.022, -11.194], [0.502, 4.094, -11.249], [3.969, 0.075, -11.184], [7.678, 7.709, -11.034], [4.1, 7.778, -10.99], [4.012, 2.182, -9.962], [-0.007, 9.815, -9.775], [0.075, 2.044, -9.82], [3.961, 9.872, -9.767], [3.809, 5.805, -9.646], [7.81, 5.814, -9.57], [2.081, 1.974, -8.424], [5.893, 1.954, -8.412], [1.979, 9.846, -8.328], [5.903, 9.851, -8.294], [5.801, 5.846, -8.203], [1.918, 5.918, -8.16], [5.905, 0.025, -6.971], [5.889, 3.868, -6.934], [5.886, 7.868, -6.952], [1.985, 11.818, -6.988], [1.97, 3.892, -6.947], [1.964, 7.914, -6.924], [0.0, 0.0, -5.61], [0.0, 3.931, -5.61], [0.0, 7.862, -5.61], [3.93, 11.792, -5.61], [3.93, 3.931, -5.61], [3.93, 7.862, -5.61], [0.0, 1.965, -4.171], [0.0, 5.896, -4.171], [0.0, 9.827, -4.171], [3.93, 1.965, -4.171], [3.93, 5.896, -4.171], [3.93, 9.827, -4.171], [5.896, 1.965, -2.731], [5.896, 5.896, -2.731], [5.896, 9.827, -2.731], [1.965, 1.965, -2.731], [1.965, 5.896, -2.731], [1.965, 9.827, -2.731], [5.896, 0.0, -1.39], [5.896, 3.931, -1.39], [5.896, 7.862, -1.39], [1.965, 11.792, -1.39], [1.965, 3.931, -1.39], [1.965, 7.862, -1.39], [0.0, 0.0, -0.048], [0.0, 3.931, -0.048], [0.0, 7.862, -0.048], [3.93, 11.792, -0.048], [3.93, 3.931, -0.048], [3.93, 7.862, -0.048], [0.0, 1.965, 1.39], [0.0, 5.896, 1.39], [0.0, 9.827, 1.39], [3.93, 1.965, 1.39], [3.93, 5.896, 1.39], [3.93, 9.827, 1.39], [5.896, 1.965, 2.83], [5.896, 5.896, 2.83], [5.896, 9.827, 2.83], [1.965, 1.965, 2.83], [1.965, 5.896, 2.83], [1.965, 9.827, 2.83], [5.896, 0.0, 4.172], [5.896, 3.931, 4.172], [5.896, 7.862, 4.172], [1.965, 11.792, 4.172], [1.965, 3.931, 4.172], [1.965, 7.862, 4.172], [0.0, 0.0, 5.513], [0.0, 3.931, 5.513], [0.0, 7.862, 5.513], [3.93, 11.792, 5.513], [3.93, 3.931, 5.513], [3.93, 7.862, 5.513], [-0.011, 1.961, 6.93], [-0.004, 5.887, 6.947], [0.001, 9.838, 6.941], [3.933, 1.964, 6.962], [3.925, 5.885, 6.966], [3.922, 9.838, 6.967], [1.938, 1.957, 8.369], [5.909, 9.878, 8.386], [5.902, 5.844, 8.398], [1.947, 5.88, 8.402], [1.942, 9.841, 8.407], [5.914, 1.955, 8.399], [5.922, 7.871, 9.641], [1.928, 7.858, 9.717], [1.918, 3.894, 9.727], [1.93, 0.028, 9.741], [5.923, 3.879, 9.765], [5.913, 0.03, 9.78], [3.976, 7.893, 10.925], [3.886, 3.86, 11.013], [7.79, 7.862, 11.062], [3.894, 0.056, 11.062], [0.028, 3.908, 11.176], [0.018, 0.023, 11.172], [3.96, 5.888, 12.382], [3.903, 9.844, 12.491], [7.809, 5.915, 12.642], [-0.035, 9.789, 12.64], [3.854, 1.959, 12.689], [0.034, 2.002, 12.895], [2.029, 7.815, 13.274], [5.791, 3.998, 13.523], [5.828, 11.675, 13.653], [5.682, 7.891, 13.838], [1.956, 11.712, 13.866], [2.126, 4.321, 14.009], [2.86, 6.776, 15.807], [6.022, 9.968, 15.995], [4.863, 4.394, 16.39], [0.779, 8.744, 16.58], [7.404, 2.493, 16.42], [3.472, 10.601, 16.458], [7.105, 5.93, 17.39], [1.172, 0.128, 17.356], [3.582, 1.8, 17.125], [4.793, 7.868, 17.554], [6.362, 11.184, 18.488], [2.043, 5.173, 18.005], [2.509, 10.246, 19.495], [5.812, 4.168, 19.347], [7.446, 7.525, 20.097], [0.934, 1.866, 19.931], [3.167, 3.847, 20.526], [5.131, 9.514, 20.729], [3.549, 6.948, 21.132], [4.54, 1.166, 21.113], [0.933, 4.635, 22.342], [7.44, 10.826, 22.097], [7.057, 2.064, 22.452], [1.218, 8.306, 22.499], [3.513, 10.156, 23.263], [4.854, 4.025, 23.189], [6.327, 7.621, 23.746], [1.572, 1.464, 24.318], [2.309, 6.987, 24.997], [5.827, 0.923, 25.475], [7.535, 4.431, 25.676], [0.663, 10.068, 25.7], [3.177, 11.428, 26.017], [4.865, 6.29, 26.283]]}}], "notes_on_the_results": {"notes": ["in cell 1 the two interfaces together are rich in the semiconductor's anions, as the search could choose among a face's endings and add atoms; a real contact with fewer to draw on could have another barrier", "in its cell the two crystals have mixed, so the interface isn't abrupt: the barrier there is that of the mixed layer found, and not of the contact's own crystal and face, and the interface energy includes the heat of that reaction, as far as this thin cell and short search let it go", "the search could add or remove atoms at the chemical potentials given, as if from a reservoir, and the interface energy includes what that gained; had the two crystals been their only source, with pure elements left over or the alloy's proportions shifted, the same cells would give −1.10 J/m², or less if those elements reacted in turn", "along (001) this ordered alloy is a stack of pure planes, and the search tried only three of each face's four endings, so which parent compound's layer meets the contact, and a surplus of up to a plane, may come from that limit or from only a slight preference"]}, "run_times": ["structure search with the learned potential PET-MAD (166 atoms): 550 s on 16 vCPUs (AMD EPYC).", "r²SCAN relaxation in our DFT code (166 atoms): 281 s on 16 vCPUs (AMD EPYC).", "r²SCAN single point in our DFT code (166 atoms): 210 s on 60 vCPUs (AMD EPYC)."]}